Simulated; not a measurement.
{"formula": "YSiO", "space_group": "R-3m", "property": "shifts of the vibrations at Γ with pressure", "method": {"name": "harmonic modes at Γ, from force constants by perturbation theory in r²SCAN, in cells with 2% less and more volume, with the shape and atoms relaxed", "program": "The DFT code, with our own scripts for the modes and their slopes", "known_error": "In our tests on 14 insulators without moments, half of 62 measured slopes, all under 10 cm⁻¹ per GPa, were met within 0.4, and nine in ten within 1.1."}, "notes": ["A Grüneisen parameter is −d ln ν/d ln V, and a slope is that times the frequency over the bulk modulus, both at zero pressure and 0 K.", "In our tests, two codes' Grüneisen parameters differed by up to 0.15 for lines above 170 cm⁻¹, and mostly by up to 0.4 for those from 90 to 150, and none under 90 was compared. For a line near 90 cm⁻¹ that pressure softens fast, they were −5.9 and −4.4.", "Polar modes are taken at their transverse frequencies."], "values": {"highest_mode_slope_cm-1_per_GPa": 4.2, "highest_mode_gruneisen_parameter": 1.04, "least_gruneisen_parameter_of_modes_from_50_cm-1": 0.7, "modes": [{"frequency_cm-1": 130, "symmetry": "Eg", "allowed_in": "Raman", "gruneisen_parameter": 1.0, "slope_cm-1_per_GPa": 1.1, "kinetic_energy_and_motion": "Y 96%"}, {"frequency_cm-1": 136, "symmetry": "Eu", "allowed_in": "infrared", "gruneisen_parameter": 2.1, "slope_cm-1_per_GPa": 2.6, "kinetic_energy_and_motion": "Si 78%, Y 21%"}, {"frequency_cm-1": 211, "symmetry": "A2u", "allowed_in": "infrared", "gruneisen_parameter": 2.72, "slope_cm-1_per_GPa": 5.1, "kinetic_energy_and_motion": "Si 75%, Y 25%"}, {"frequency_cm-1": 228, "symmetry": "A1g", "allowed_in": "Raman", "gruneisen_parameter": 1.36, "slope_cm-1_per_GPa": 2.8, "kinetic_energy_and_motion": "Y 95%"}, {"frequency_cm-1": 371, "symmetry": "Eu", "allowed_in": "infrared", "gruneisen_parameter": 1.84, "slope_cm-1_per_GPa": 6.0, "kinetic_energy_and_motion": "O 87%; stretches Y–O"}, {"frequency_cm-1": 386, "symmetry": "A2u", "allowed_in": "infrared", "gruneisen_parameter": 0.76, "slope_cm-1_per_GPa": 2.6, "kinetic_energy_and_motion": "O 88%; stretches Y–O"}, {"frequency_cm-1": 413, "symmetry": "A1g", "allowed_in": "Raman", "gruneisen_parameter": 0.95, "slope_cm-1_per_GPa": 3.5, "kinetic_energy_and_motion": "Si 99%"}, {"frequency_cm-1": 420, "symmetry": "Eg", "allowed_in": "Raman", "gruneisen_parameter": 1.47, "slope_cm-1_per_GPa": 5.5, "kinetic_energy_and_motion": "O 82%; stretches Y–O"}, {"frequency_cm-1": 452, "symmetry": "A1g", "allowed_in": "Raman", "gruneisen_parameter": 0.7, "slope_cm-1_per_GPa": 2.8, "kinetic_energy_and_motion": "O 95%; stretches Y–O"}, {"frequency_cm-1": 452, "symmetry": "Eg", "allowed_in": "Raman", "gruneisen_parameter": 1.04, "slope_cm-1_per_GPa": 4.2, "kinetic_energy_and_motion": "Si 86%; stretches Si–Si"}], "bulk_modulus_GPa": 113, "percent_change_of_axes_for_1_percent_of_volume": {"a": 0.3, "c": 0.4}}, "structure": {"cell": {"a": 3.783, "c": 25.007}, "sites": [["Y", "6c", 0, 0, 0.2239], ["Si", "6c", 0, 0, 0.3528], ["O", "6c", 0, 0, 0.1315]], "relaxed_in": "r²SCAN", "starting_structure": "a guess, made by putting other elements into another crystal's structure, and relaxing or resizing it with learned potentials"}, "ground_state": {"method": "r²SCAN", "program": "dft", "energy_above_hull_meV_per_atom": 0, "magnetic_order": "none"}, "notes_on_the_results": {"notes": ["A separate calculation of its harmonic spectrum, by frozen waves, found no imaginary mode at its own wavevectors.", "The remaining notes are on the crystal's structure and ground state.", "At its size, the gap in r²SCAN is typically 20 to 40% too narrow, by our tests, and can be under half the real one."]}, "run_times": {"this_property": ["r²SCAN relaxation in a fixed cell, 5 runs (6 atoms, 432 k-points): from 10 s (1 step) to 16 s (5 steps) on 4 vCPUs (AMD EPYC), summing to 64 s.", "r²SCAN DFPT Γ-point phonons with their ground state, 3 runs (6 atoms, 256 k-points): 7 to 12 s each on 16 vCPUs, summing to 27 s.", "Together these used 11 vCPU-minutes."]}}